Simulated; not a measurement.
{"material": "amorphous Ti₅₀Ta₃₀Zr₂₀ oxide", "nominal_atomic_percent": {"O": 68.25, "Ta": 9.52, "Ti": 15.87, "Zr": 6.35}, "how_its_cells_were_made": "The learned potential PET-MAD-S 1.6 cooled 6 melts of about 101 atoms (starting temperature 3600 to 4300 K) at 79 to 94 K/ps, with its pressure corrected to DFT's, to 45% of their starting temperature, and then to 300 K in a few ps. VASP, in r²SCAN+rVV10 without spin, then relaxed each glass's atoms and volume at 0 K. Springs kept the hot anions from pairing. So fast a quench leaves more disorder than a real glass has, and the composition may really crystallise or unmix.", "cell": "Number 5 of 6. One cell's values scatter about the glass's.", "atoms_in_the_cell": {"O": 69, "Ta": 10, "Ti": 16, "Zr": 6}, "structure": {"method": "A learned potential's quench, last relaxed in r²SCAN+rVV10 by our DFT code.", "cubic_cell_side_angstrom": 10.74, "positions_angstrom": {"O": [[10.53, 7.36, 6.55], [4.78, 10.73, 9.38], [8.1, 4.18, 9.84], [2.25, 10.2, 0.65], [9.45, 10.26, 4.63], [1.4, 7.06, 0.9], [3.83, 2.5, 9.74], [9.62, 7.89, 1.1], [2.94, 5.03, 0.32], [1.42, 4.01, 5.52], [10.18, 5.86, 10.01], [8.85, 3.35, 1.45], [2.33, 1.79, 5.68], [5.38, 4.77, 10.37], [0.49, 9.41, 2.52], [8.15, 1.56, 4.93], [2.27, 9.1, 7.69], [3.34, 3.56, 7.34], [8.49, 0.63, 10.15], [7.02, 9.32, 3.59], [10.12, 3.06, 3.69], [7.97, 5.69, 1.4], [1.29, 0.98, 3.08], [10.69, 4.79, 7.38], [9.64, 7.73, 3.77], [8.19, 6.07, 7.64], [10.72, 1.85, 0.4], [10.64, 9.76, 9.84], [4.65, 7.64, 0.87], [5.02, 7.21, 3.82], [1.5, 1.09, 8.08], [4.1, 5.89, 8.55], [4.26, 2.41, 1.43], [6.49, 1.31, 3.15], [10.65, 1.97, 6.01], [6.8, 2.48, 0.51], [1.8, 3.65, 2.78], [10.47, 5.62, 2.25], [2.49, 6.4, 6.32], [9.02, 8.16, 8.99], [10.16, 10.05, 7.4], [9.07, 0.18, 1.93], [7.49, 4.22, 3.89], [1.58, 10.07, 5.32], [3.81, 10.52, 3.49], [4.07, 0.84, 7.03], [7.15, 6.59, 4.74], [5.97, 1.98, 6.3], [7.94, 8.41, 6.34], [4.06, 2.51, 3.99], [5.17, 0.14, 1.08], [4.2, 8.25, 9.27], [5.61, 7.48, 7.23], [2.45, 8.18, 3.16], [9.94, 2.82, 8.8], [5.63, 4.72, 2.24], [5.48, 4.19, 5.44], [6.27, 1.9, 8.88], [1.69, 4.18, 9.18], [9.69, 5.42, 4.89], [3.89, 8.3, 5.72], [8.07, 0.65, 7.49], [6.98, 9.56, 8.66], [8.17, 3.59, 6.82], [1.72, 6.99, 8.89], [1.27, 6.41, 4.08], [3.72, 5.27, 3.86], [5.98, 10.17, 6.13], [6.89, 7.06, 9.91]], "Ta": [[4.19, 2.6, 5.91], [1.14, 2.56, 4.1], [3.6, 7.53, 7.54], [8.01, 0.12, 3.41], [9.43, 0.59, 6.13], [0.65, 5.75, 5.81], [9.06, 2.4, 10.47], [0.5, 7.47, 2.53], [5.96, 0.37, 7.79], [9.17, 4.5, 2.89]], "Ti": [[5.77, 5.42, 3.96], [6.82, 4.29, 0.64], [4.77, 1.15, 2.73], [7.2, 3.13, 5.44], [3.2, 7.01, 4.41], [8.76, 6.82, 0.07], [5.26, 1.59, 10.44], [8.87, 7.15, 5.22], [8.78, 10.14, 8.86], [2.04, 10.04, 3.61], [7.35, 7.65, 7.98], [8.98, 4.49, 8.19], [3.55, 4.17, 9.28], [1.29, 5.84, 10.25], [2.36, 0.12, 6.87], [5.09, 6.73, 10.15]], "Zr": [[3.58, 4.17, 2.06], [0.33, 8.38, 8.33], [6.03, 8.45, 5.19], [0.24, 10.65, 0.87], [1.18, 3.0, 7.49], [4.0, 9.49, 0.2]]}}, "density": {"method": "The volume that VASP's r²SCAN+rVV10 gave after the learned potential's quench.", "known_error": "It was 4% from the measured density (root mean square) in 45 oxide glasses and dense films.", "g_per_cm3": 5.67}, "thermal_conductivity": {"method": "Calculated by the harmonic theory of Allen and Feldman, in r²SCAN+rVV10 without spin, by our plane-wave PAW DFT code. That relaxed the cell's atoms again at its volume, to 0.003 eV/Å, and found its force constants by perturbation theory, at 500 eV and Γ. They were interpolated to 4×4×4 wavevectors, with the long-ranged forces of the Born charges. A mode's diffusivity sums its couplings to the others by the heat flux, and we gave that sum's delta function a Gaussian's standard deviation of 1.2 meV, which is four spacings of the lower half of the modes. The modes have Bose–Einstein statistics, and the structure is frozen at every temperature. Anharmonicity, the long free paths of sound waves, any electrons' heat and a film's interfaces are left out.", "known_error": "It usually reads low, and it failed its check on films. For about 55 bulk oxide glasses at room temperature, it gave a median 0.8 of the measured value, and 0.65 to 1.1 for eight in ten. About a quarter of those were measured as diffusivities, which we multiplied by our own heat capacities. For 19 oxide and nitride films the median was 0.8 too, but that range was 0.5 to 1.6, and it predicted the changes between one laboratory's films no better than assuming none. In–Zn and In–Ga–Zn oxides read 0.45 to 0.75, and no oxide of Hf or Zr could be checked. Other temperatures are nearly unchecked, and the cold values can be much lower still, as Si₃N₄'s was at 100 K.", "at_300_k_w_per_m_k": 0.893, "along_x_y_and_z_at_300_k_w_per_m_k": [0.941, 0.872, 0.866], "by_temperature_w_per_m_k": {"100 K": 0.405, "150 K": 0.586, "200 K": 0.721, "250 K": 0.82, "300 K": 0.893, "400 K": 0.986, "500 K": 1.04, "600 K": 1.07}}, "dielectric_response": {"method": "Perturbation theory in r²SCAN+rVV10 by our DFT code, on a shifted 2×2×2 mesh, with the ions' part from the harmonic modes at Γ. One soft mode can dominate that part in a cell.", "known_error": "These weren't themselves checked against measurements. In 356 oxide cells both constants were a median 2% above those of a method in VASP, whose static constant erred by about 25% against measured oxides. That one was 1.6 to 1.8 times too high for five of nine films with much La or Zr, and only 0.4 to 0.6 of the four highest measured constants, those of Nb₂O₅, SrTa₂O₆, LaLuO₃ and a bismuth borate.", "electronic_dielectric_constant": 4.95, "static_dielectric_constant": 21.8, "mean_born_charges_e": {"O": -2.56, "Ta": 6.33, "Ti": 4.99, "Zr": 5.56}}, "run_times": ["r²SCAN+rVV10 relaxation, perturbation theory with a field and Allen–Feldman sums in our DFT code (101 atoms): 633 s on 16 vCPUs (AMD EPYC)."]}